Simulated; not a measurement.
{"material": "amorphous Tm₀.₉Nb₀.₁O₁.₆ on Ge", "family": "amorphous insulators on silicon, germanium and other cubic channels", "design": {"channel": "Ge", "host": "Tm", "guest": "Nb", "share": 0.1, "nitrogen": 0}, "what": "one cell of amorphous Tm₀.₉Nb₀.₁O₁.₆", "formula": "Nb4Tm34O61", "method": "Quenched from the melt with the learned potential PET-MAD, which also gave the vibrations, and relaxed with its cell in r²SCAN (our DFT code). The gap with vibrations is from one snapshot, so its difference from the gap at rest is noisy. A gap is at Γ. It passes over one filled level for every 20 anions, and up to as many empty ones that are spread over fewer than ten atoms. The optical permittivity is from r²SCAN in VASP.", "check_against_measurements": {"summary": "This method failed its check, against internal photoemission from one group on 12 channels and photoemission from seven groups on silicon. Between channels, a change in the insulator's conduction edge over the channel's valence edge was 0.68 eV off (root mean square), where 0.5 was allowed and predicting no change gives 0.70. A change of insulator was 0.69 eV off for electrons, against 0.64, and 0.87 for holes, against 0.92. Without silica, both were about twice as far off as predicting no change. Against internal photoemission, the conduction edges of insulators other than silica lay 0.5 eV too low on silicon, on average, and 0.5 eV too high on germanium. Barriers for holes were 0.7 eV too high on average, and Al₂O₃'s and HfO₂'s on silicon 0.9 to 2.3 eV too high. Nine of the alloy channels weren't compared, SiGe among them. The channel's gap, which the barrier for electrons subtracts, is unchecked, as are the density, the permittivity and the bonds.", "properties": {}}, "known_limit": "Where our DFT code holds a lanthanide's 4f shell in the core, it uses pslibrary's PAW files with an added f projector. That projector was set by agreement with VASP, so a repeat in VASP isn't wholly independent.", "caveats": ["The learned potential treated Tm as Lu. DFT has Tm with its 4f shell in the core, so the edges leave out any 4f levels.", "By our own rule, a cell is partly crystallised if its cations' strongest Bragg peak is over half a perfect crystal's. Glassy ones have 0.15 to 0.4 of it, and some lie between.", "The hybrid's gaps of these glasses can miss those of real films by about 2 eV either way. Silica's is 9.9 eV against a measured 8.9 (Afanas'ev and Stesmans, 2000)."], "quench_ps": 14.4, "partly_crystallised": false, "density_g_cm3": 8.78, "optical_permittivity_zz": 3.937, "gap_ev": {"r2scan": 3.898, "hse06": 4.995, "dielectric_dependent_pbe0": 5.797, "dielectric_dependent_pbe0_with_vibrations": 6.0}, "cations": {"Nb": {"anions_around": 5.75, "median_bond_angstrom": 1.974}, "Tm": {"anions_around": 6.588, "median_bond_angstrom": 2.252}}, "largest_force_left_ev_angstrom": 0.065, "structure_from_learned_potential": {"lattice_angstrom": [[10.988, 0.0, 0.0], [0.0, 10.988, 0.0], [0.0, 0.0, 10.988]], "sites_fractional": [["O", 0.1887, 0.6222, 0.5198], ["Tm", 0.9393, 0.2561, 0.7645], ["O", 0.5733, 0.2918, 0.2134], ["O", 0.206, 0.9293, 0.704], ["Tm", 0.4033, 0.2455, 0.5924], ["Tm", 0.7732, 0.5755, 0.3504], ["O", 0.7159, 0.7242, 0.4756], ["Tm", 0.7059, 0.3443, 0.542], ["O", 0.079, 0.5854, 0.1386], ["O", 0.1387, 0.0773, 0.904], ["Tm", 0.4192, 0.2071, 0.0975], ["O", 0.3193, 0.4042, 0.7386], ["O", 0.3734, 0.0498, 0.5739], ["O", 0.0356, 0.7789, 0.6487], ["O", 0.6349, 0.5486, 0.9712], ["Tm", 0.3067, 0.7325, 0.9162], ["Tm", 0.6637, 0.8487, 0.8125], ["Tm", 0.6348, 0.1383, 0.3231], ["O", 0.2988, 0.5718, 0.2718], ["Tm", 0.2383, 0.4657, 0.117], ["O", 0.0928, 0.8248, 0.2198], ["O", 0.8388, 0.2355, 0.134], ["Tm", 0.6909, 0.3698, 0.0783], ["Nb", 0.23, 0.7702, 0.6064], ["O", 0.3647, 0.0543, 0.9787], ["O", 0.2841, 0.1232, 0.3884], ["O", 0.8168, 0.7372, 0.2156], ["O", 0.338, 0.8215, 0.0988], ["O", 0.6422, 0.0204, 0.9517], ["Tm", 0.0331, 0.5991, 0.7489], ["Tm", 0.732, 0.5288, 0.7974], ["O", 0.5955, 0.7887, 0.1377], ["Tm", 0.4346, 0.6836, 0.202], ["O", 0.9775, 0.9822, 0.092], ["O", 0.3261, 0.3269, 0.2324], ["O", 0.223, 0.6651, 0.7554], ["O", 0.32, 0.3353, 0.9877], ["O", 0.018, 0.4209, 0.6834], ["O", 0.5531, 0.258, 0.4623], ["Tm", 0.1967, 0.9555, 0.0673], ["Tm", 0.9583, 0.9503, 0.2898], ["Tm", 0.4514, 0.4369, 0.8745], ["Nb", 0.8821, 0.7585, 0.5615], ["O", 0.9881, 0.0822, 0.6512], ["O", 0.4342, 0.1816, 0.7762], ["O", 0.8239, 0.8775, 0.6969], ["Tm", 0.7713, 0.0397, 0.5824], ["O", 0.7789, 0.7682, 0.9702], ["Tm", 0.9886, 0.7442, 0.0631], ["Tm", 0.0365, 0.1764, 0.0401], ["O", 0.8523, 0.6175, 0.6633], ["O", 0.9524, 0.6732, 0.4254], ["O", 0.3659, 0.5763, 0.0085], ["O", 0.8133, 0.518, 0.143], ["O", 0.6069, 0.0073, 0.7108], ["O", 0.2014, 0.1324, 0.1501], ["O", 0.7652, 0.2153, 0.6806], ["Tm", 0.6744, 0.8505, 0.3278], ["Tm", 0.2422, 0.2413, 0.8361], ["O", 0.5567, 0.2886, 0.9686], ["O", 0.348, 0.3926, 0.48], ["O", 0.0444, 0.1121, 0.3466], ["Nb", 0.194, 0.2315, 0.2999], ["O", 0.4866, 0.7733, 0.3692], ["O", 0.6083, 0.507, 0.4634], ["Tm", 0.1853, 0.4191, 0.5761], ["O", 0.104, 0.3329, 0.4085], ["Tm", 0.4783, 0.4129, 0.3463], ["Tm", 0.6267, 0.1821, 0.8173], ["O", 0.8151, 0.3751, 0.9061], ["Tm", 0.1314, 0.6688, 0.3283], ["O", 0.0699, 0.3306, 0.171], ["O", 0.2039, 0.2239, 0.6379], ["O", 0.3987, 0.7953, 0.6107], ["Tm", 0.0235, 0.9584, 0.797], ["O", 0.864, 0.9073, 0.4572], ["Tm", 0.4086, 0.9552, 0.4119], ["O", 0.896, 0.1079, 0.8942], ["Tm", 0.4071, 0.9874, 0.7509], ["O", 0.5969, 0.5652, 0.218], ["O", 0.4827, 0.04, 0.2248], ["O", 0.7905, 0.1813, 0.4347], ["O", 0.1218, 0.8183, 0.9428], ["O", 0.8408, 0.4183, 0.4191], ["Tm", 0.798, 0.0534, 0.0542], ["Tm", 0.1581, 0.0603, 0.5467], ["Tm", 0.9232, 0.2761, 0.3273], ["Tm", 0.546, 0.6696, 0.5515], ["O", 0.2077, 0.8673, 0.4571], ["Nb", 0.7073, 0.6629, 0.0883], ["O", 0.4658, 0.8381, 0.874], ["O", 0.6065, 0.9877, 0.4469], ["O", 0.0683, 0.3206, 0.9141], ["O", 0.7635, 0.0002, 0.2372], ["O", 0.6177, 0.6776, 0.7291], ["Tm", 0.4945, 0.937, 0.0511], ["O", 0.956, 0.6022, 0.9198], ["Tm", 0.9609, 0.4456, 0.0292], ["O", 0.6049, 0.3992, 0.7288]]}, "structure_after_r2scan": {"lattice_angstrom": [[11.092, -0.59, 0.266], [-0.59, 11.009, 0.093], [0.266, 0.093, 11.022]], "sites_fractional": [["O", 0.1617, 0.6162, 0.542], ["Tm", 0.9365, 0.2354, 0.7708], ["O", 0.5845, 0.3071, 0.2132], ["O", 0.2129, 0.9107, 0.6873], ["Tm", 0.4341, 0.2785, 0.6194], ["Tm", 0.7935, 0.5979, 0.3533], ["O", 0.6928, 0.7189, 0.4891], ["Tm", 0.7309, 0.3516, 0.5369], ["O", 0.1184, 0.5762, 0.0453], ["O", 0.1866, 0.0645, 0.876], ["Tm", 0.4195, 0.2184, 0.1024], ["O", 0.3467, 0.4311, 0.7539], ["O", 0.3733, 0.0768, 0.5815], ["O", 0.9892, 0.7971, 0.6682], ["O", 0.6549, 0.5363, 0.9871], ["Tm", 0.275, 0.7043, 0.9317], ["Tm", 0.5963, 0.841, 0.8177], ["Tm", 0.6419, 0.1525, 0.3135], ["O", 0.2753, 0.5865, 0.2751], ["Tm", 0.2406, 0.459, 0.1294], ["O", 0.0944, 0.8048, 0.2105], ["O", 0.8566, 0.2693, 0.1405], ["Tm", 0.712, 0.3686, 0.0745], ["Nb", 0.2627, 0.7579, 0.6203], ["O", 0.3943, 0.0514, 0.9999], ["O", 0.2346, 0.0779, 0.3825], ["O", 0.8034, 0.7762, 0.2206], ["O", 0.3369, 0.8205, 0.0901], ["O", 0.6392, 0.0029, 0.9472], ["Tm", 0.0176, 0.5959, 0.7031], ["Tm", 0.7479, 0.526, 0.8056], ["O", 0.5916, 0.7777, 0.0544], ["Tm", 0.4277, 0.6862, 0.1848], ["O", 0.9799, 0.9615, 0.0982], ["O", 0.3279, 0.322, 0.2554], ["O", 0.2004, 0.66, 0.7584], ["O", 0.3268, 0.3451, 0.9987], ["O", 0.0285, 0.4043, 0.6793], ["O", 0.5594, 0.2644, 0.4612], ["Tm", 0.2115, 0.9566, 0.0569], ["Tm", 0.9596, 0.9105, 0.2903], ["Tm", 0.4707, 0.4576, 0.8913], ["Nb", 0.8491, 0.7809, 0.5739], ["O", 0.0075, 0.0822, 0.6736], ["O", 0.4347, 0.203, 0.7968], ["O", 0.7617, 0.8712, 0.6885], ["Tm", 0.7301, 0.042, 0.5823], ["O", 0.8194, 0.7696, 0.9771], ["Tm", 0.9931, 0.7205, 0.0561], ["Tm", 0.0122, 0.1617, 0.0711], ["O", 0.8311, 0.6043, 0.6367], ["O", 0.9494, 0.7278, 0.4191], ["O", 0.3856, 0.5806, 0.0204], ["O", 0.8398, 0.5514, 0.1359], ["O", 0.5742, 0.0133, 0.7212], ["O", 0.2047, 0.1388, 0.1304], ["O", 0.7615, 0.2091, 0.6857], ["Tm", 0.6616, 0.8537, 0.3489], ["Tm", 0.2427, 0.265, 0.8451], ["O", 0.5644, 0.2969, 0.974], ["O", 0.396, 0.4462, 0.5115], ["O", 0.0143, 0.1151, 0.286], ["Nb", 0.1833, 0.2052, 0.293], ["O", 0.4812, 0.8373, 0.2935], ["O", 0.6436, 0.4955, 0.4503], ["Tm", 0.1989, 0.4181, 0.5676], ["O", 0.118, 0.3017, 0.4215], ["Tm", 0.5003, 0.4124, 0.3496], ["Tm", 0.6233, 0.1727, 0.837], ["O", 0.8107, 0.3534, 0.8948], ["Tm", 0.1449, 0.6959, 0.3605], ["O", 0.0854, 0.334, 0.1781], ["O", 0.2316, 0.2461, 0.6451], ["O", 0.4206, 0.7335, 0.5884], ["Tm", 0.033, 0.9478, 0.8107], ["O", 0.8381, 0.9242, 0.4576], ["Tm", 0.4029, 0.9776, 0.4107], ["O", 0.9075, 0.0772, 0.9107], ["Tm", 0.3727, 0.0108, 0.7786], ["O", 0.6008, 0.6017, 0.2321], ["O", 0.4605, 0.0807, 0.2442], ["O", 0.79, 0.195, 0.4332], ["O", 0.1217, 0.8217, 0.9398], ["O", 0.8741, 0.4449, 0.4088], ["Tm", 0.7941, 0.9541, 0.0369], ["Tm", 0.1774, 0.075, 0.5736], ["Tm", 0.9367, 0.2936, 0.3245], ["Tm", 0.5439, 0.5835, 0.5971], ["O", 0.2421, 0.8356, 0.4571], ["Nb", 0.7068, 0.6668, 0.0896], ["O", 0.4044, 0.8282, 0.8297], ["O", 0.5971, 0.0008, 0.4476], ["O", 0.0627, 0.2956, 0.9202], ["O", 0.6975, 0.9991, 0.202], ["O", 0.5931, 0.6393, 0.7788], ["Tm", 0.5064, 0.9509, 0.1052], ["O", 0.9344, 0.5809, 0.8811], ["Tm", 0.9731, 0.437, 0.0029], ["O", 0.6103, 0.4098, 0.6967]]}, "run_times": ["r²SCAN and HSE06 on the channel's crystal in our DFT code (8 atoms): 44 s on 16 vCPUs (Intel Xeon).", "melt, quench and vibrations of the glass with PET-MAD, 6 runs (99 atoms): 1,556 to 1,687 s each on 4 vCPUs (AMD EPYC).", "r²SCAN relaxation of the glass in our DFT code, 6 runs (99 atoms): 271 to 730 s each on 16 vCPUs (AMD EPYC, Intel Xeon).", "levels of the glass in our DFT code, once with HSE06 and twice with dielectric-dependent PBE0, 6 runs (99 atoms): 265 to 635 s each on 16 vCPUs (AMD EPYC, Intel Xeon).", "melt and quench of the insulator on the channel with PET-MAD, 10 runs (224 atoms): 965 to 1,758 s each on 16 vCPUs (AMD EPYC).", "r²SCAN relaxation of the stack in our DFT code, 10 runs (224 atoms): 332 to 953 s each on 16 vCPUs (AMD EPYC, Intel Xeon)."]}